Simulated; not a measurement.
{"material": "amorphous Ga₇₉Si₂₁ oxide", "family": "amorphous oxide semiconductors", "design": {"base": "Ga", "second": "Si", "second_percent": 21, "third": null, "third_percent": 0, "fourth": null, "fourth_percent": 0}, "nominal_atomic_percent": {"Ga": 30.33, "O": 61.61, "Si": 8.06}, "method": "One cell of this glass, which learned potentials quenched from the melt and DFT then relaxed. One cell's values scatter about the glass's. Springs kept the hot anions from pairing. So fast a quench leaves more disorder than a real glass has, and the composition may really crystallise or unmix. VASP then calculated the cells in r²SCAN+rVV10 at one k-point, without spin. A learned potential proposes how the ions follow a strain or a field, and directions in which it slides are pinned. That can leave one cell's modulus a fifth too high. The moduli are Voigt's averages, an upper bound. Neighbours are counted within 1.32 times the cation's usual distance to its three nearest anions, and their means are over the cations. The mean bond length averages each kind of bond's median. The formation energy is from the elements' crystals and molecules, with no correction. The electrons' responses are plain r²SCAN's. The spectrum is of independent electrons on a finer mesh, with the empty bands raised by HSE06's shift. Tauc's line is fitted where α is 30,000 to 200,000 per cm, and no gap is given where it ends well below the cells' lowest transitions. The index is at 633 nm, from ε∞ in a finite field, with that spectrum's dispersion.", "check_against_measurements": {"summary": "Against measurements on dense films and bulk glasses of oxides and oxynitrides, this method's mean error, and its root-mean-square error in a change, were: density 1% low and 5% (45 cases); Young's modulus 18% low and 21% (29 cases); index 1% high and 3% (34 cases); dielectric constant κ 3% low and 37% (76 cases); Tauc gap 13% low and 23% (31 cases, and 1 with no value). Over amorphous materials of all sorts, they were 1% high and 2% for 50 bond lengths, and 1% high and 13% for 53 coordination numbers. No formation energy or thermal conductivity was compared.", "properties": {"density": {"bar": "met", "least_change_taken_as_resolved": "12%"}, "Young's modulus": {"bar": "missed, with an error in a change of 21% (23% among films), against a bar of 11% and 64% for predicting no change", "least_change_taken_as_resolved": "26%"}, "refractive index": {"bar": "missed, with an error in a change of 4.1% among films, against a bar of 3.5% and 19% for predicting no change", "least_change_taken_as_resolved": "7%"}, "dielectric constant κ": {"bar": "missed, with an error in a change of 37% (45% among films), against a bar of 15% and 90% for predicting no change", "least_change_taken_as_resolved": "57%"}, "mean bond length": {"bar": "missed, with an error in a change of 2.7% among films, against a bar of 2% and 22% for predicting no change", "least_change_taken_as_resolved": "4%"}, "mean coordination number": {"bar": "missed, with an error in a change of 13% (15% among films), against a bar of 10% and 69% for predicting no change", "least_change_taken_as_resolved": "17%"}}}, "atoms_in_the_cell": {"Ga": 30, "O": 61, "Si": 8}, "density_g_per_cm3": 4.415, "youngs_modulus_gpa": 89.984, "mean_coordination": 4.474, "mean_bond_length_angstrom": 1.846, "formation_energy_ev_per_atom": -2.215, "static_dielectric_constant": 9.393, "refractive_index": 1.765, "bulk_modulus_gpa": 83.382, "shear_modulus_gpa": 34.082, "electronic_dielectric_constant": 3.047, "hse06_gap_between_levels_at_gamma_ev": 4.046, "failures": [], "structure_from_the_learned_potential": {"cubic_cell_side_angstrom": 10.772, "positions_angstrom": {"Ga": [[10.38, 9.587, 4.066], [0.89, 1.684, 3.177], [0.787, 3.112, 6.074], [2.857, 0.644, 5.755], [3.152, 7.275, 8.276], [6.745, 7.566, 9.396], [8.925, 8.595, 1.026], [6.023, 7.068, 1.245], [3.525, 1.07, 1.234], [1.058, 6.591, 1.539], [8.313, 8.916, 6.813], [1.437, 4.748, 9.124], [5.537, 3.688, 1.745], [2.612, 2.171, 8.888], [4.9, 9.426, 4.731], [9.778, 6.58, 4.766], [6.737, 10.579, 8.713], [6.265, 1.083, 6.111], [7.616, 5.312, 3.001], [2.094, 8.06, 5.211], [4.242, 9.962, 10.049], [1.753, 9.972, 7.928], [10.4, 2.673, 10.548], [2.233, 3.93, 1.15], [5.339, 4.293, 4.957], [4.523, 5.083, 9.733], [7.499, 4.508, 10.345], [9.825, 5.961, 10.312], [5.536, 3.085, 8.009], [9.512, 0.729, 1.981]], "O": [[10.104, 7.159, 0.929], [1.48, 3.496, 7.746], [7.723, 0.745, 1.853], [1.705, 1.747, 4.906], [0.365, 10.244, 8.986], [7.659, 1.657, 5.155], [9.934, 8.265, 7.376], [5.329, 6.695, 10.289], [10.011, 2.231, 6.332], [3.952, 3.412, 8.858], [2.951, 8.974, 8.963], [9.334, 4.159, 10.403], [3.282, 9.167, 3.762], [0.338, 7.943, 4.426], [0.144, 6.124, 8.807], [9.323, 5.496, 3.427], [1.909, 8.13, 1.731], [4.615, 6.343, 7.708], [6.1, 0.376, 10.497], [1.906, 5.218, 2.553], [2.834, 5.88, 9.439], [6.814, 5.276, 1.239], [0.94, 5.201, 0.31], [6.461, 9.523, 3.857], [6.119, 5.828, 5.57], [6.363, 4.019, 3.4], [10.246, 5.862, 6.333], [3.784, 9.932, 1.222], [8.456, 9.87, 8.903], [1.634, 7.351, 7.106], [6.165, 1.394, 7.987], [1.498, 3.04, 10.205], [8.344, 7.91, 5.095], [6.854, 2.893, 0.515], [7.235, 8.283, 0.444], [5.174, 1.703, 1.824], [5.414, 2.965, 6.189], [10.617, 2.103, 1.463], [2.019, 9.723, 6.065], [9.483, 1.449, 9.607], [2.8, 6.513, 4.687], [6.236, 4.428, 9.028], [4.628, 0.379, 5.359], [6.992, 7.513, 7.486], [8.115, 6.265, 9.719], [3.322, 0.865, 10.17], [2.389, 2.243, 2.097], [4.064, 4.264, 0.749], [9.819, 1.782, 3.748], [8.887, 9.017, 2.873], [7.026, 7.108, 2.971], [1.147, 4.372, 4.836], [4.491, 7.512, 2.079], [0.376, 10.64, 2.791], [2.563, 0.884, 7.586], [4.771, 8.159, 5.988], [5.59, 9.144, 9.096], [3.75, 4.159, 4.089], [9.528, 10.487, 5.411], [6.971, 10.155, 6.776], [9.684, 10.159, 0.44]], "Si": [[7.588, 8.424, 3.73], [6.57, 1.32, 0.928], [0.03, 6.936, 7.379], [9.724, 10.628, 9.604], [2.419, 5.059, 4.143], [5.668, 6.961, 6.624], [9.224, 1.365, 5.221], [3.365, 8.62, 2.194]]}}, "structure_relaxed_by_dft": {"cubic_cell_side_angstrom": 10.738, "positions_angstrom": {"Ga": [[10.395, 9.556, 4.087], [0.879, 1.698, 3.167], [0.772, 3.127, 6.056], [2.828, 0.646, 5.723], [3.165, 7.254, 8.259], [6.718, 7.557, 9.362], [8.883, 8.589, 1.026], [6.006, 7.053, 1.249], [3.495, 1.06, 1.236], [1.02, 6.578, 1.561], [8.314, 8.91, 6.777], [1.427, 4.743, 9.109], [5.511, 3.658, 1.768], [2.589, 2.162, 8.857], [4.895, 9.389, 4.727], [9.793, 6.526, 4.733], [6.697, 10.537, 8.668], [6.212, 1.09, 6.087], [7.647, 5.267, 2.958], [2.137, 8.017, 5.186], [4.223, 9.935, 10.023], [1.729, 9.934, 7.888], [10.352, 2.66, 10.515], [2.215, 3.923, 1.147], [5.342, 4.283, 4.915], [4.504, 5.07, 9.727], [7.471, 4.486, 10.314], [9.792, 5.953, 10.284], [5.509, 3.098, 7.978], [9.482, 0.709, 2.005]], "O": [[10.054, 7.156, 0.942], [1.466, 3.493, 7.726], [7.687, 0.712, 1.847], [1.678, 1.771, 4.896], [0.369, 10.281, 8.966], [7.615, 1.661, 5.142], [9.952, 8.264, 7.334], [5.293, 6.697, 10.267], [9.962, 2.237, 6.333], [3.922, 3.414, 8.834], [2.918, 8.95, 8.946], [9.298, 4.15, 10.382], [3.263, 9.134, 3.764], [0.38, 7.884, 4.386], [0.147, 6.129, 8.782], [9.369, 5.439, 3.372], [1.908, 8.106, 1.706], [4.608, 6.288, 7.68], [6.046, 0.35, 10.463], [1.908, 5.218, 2.542], [2.818, 5.878, 9.443], [6.777, 5.247, 1.234], [0.91, 5.192, 0.314], [6.452, 9.469, 3.844], [6.098, 5.841, 5.509], [6.405, 3.966, 3.398], [10.209, 5.82, 6.327], [3.781, 9.892, 1.23], [8.428, 9.823, 8.86], [1.66, 7.303, 7.062], [6.129, 1.399, 7.969], [1.482, 3.02, 10.188], [8.362, 7.864, 5.075], [6.822, 2.866, 0.505], [7.189, 8.3, 0.441], [5.149, 1.685, 1.834], [5.353, 2.962, 6.159], [10.556, 2.121, 1.482], [1.96, 9.7, 6.017], [9.385, 1.46, 9.576], [2.879, 6.47, 4.681], [6.214, 4.434, 8.998], [4.598, 0.384, 5.318], [6.982, 7.491, 7.444], [8.079, 6.266, 9.7], [3.29, 0.867, 10.141], [2.372, 2.244, 2.094], [4.052, 4.243, 0.755], [9.77, 1.739, 3.752], [8.888, 9.029, 2.875], [7.076, 7.075, 2.935], [1.167, 4.384, 4.816], [4.492, 7.48, 2.132], [0.422, 10.603, 2.798], [2.573, 0.87, 7.556], [4.71, 8.147, 6.014], [5.546, 9.1, 9.032], [3.775, 4.121, 3.987], [9.486, 10.438, 5.431], [6.925, 10.117, 6.729], [9.665, 10.146, 0.438]], "Si": [[7.602, 8.392, 3.72], [6.535, 1.298, 0.926], [0.053, 6.914, 7.344], [9.677, 10.612, 9.571], [2.453, 5.04, 4.11], [5.649, 6.94, 6.604], [9.175, 1.354, 5.232], [3.355, 8.587, 2.195]]}}, "run_times": ["melt and quench on the learned potential PET-MAD-S 1.6, 6 runs (99 atoms): 1,923 to 4,540 s each on 16 vCPUs (AMD EPYC, Intel Xeon).", "r²SCAN+rVV10 relaxation in VASP, 6 runs (99 atoms): 463 to 1,542 s each on 16 vCPUs (AMD EPYC, Intel Xeon).", "r²SCAN response to a field in VASP, 4 runs (99 atoms): 1,075 to 2,278 s each on 16 vCPUs (AMD EPYC, Intel Xeon).", "r²SCAN+rVV10 force constants in VASP, 4 runs (99 atoms): 901 to 1,079 s each on 16 vCPUs (Intel Xeon).", "r²SCAN+rVV10 elastic constants in VASP, 6 runs (99 atoms): 1,430 to 2,176 s each on 16 vCPUs (AMD EPYC, Intel Xeon).", "HSE06 levels in VASP, 4 runs (99 atoms): 195 to 377 s each on 16 vCPUs (AMD EPYC, Intel Xeon).", "r²SCAN optical spectrum in VASP, 4 runs (99 atoms): 1,307 to 2,026 s each on 16 vCPUs (AMD EPYC, Intel Xeon)."]}